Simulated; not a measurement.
{"material": "Ba(110) on Ti-ended Ti₂AlN(0001) (211 MAX structure)", "family": "metal films on conducting carbides and nitrides", "design": {"metal": "Ba(110)", "substrate": "Ti2AlN(0001):Ti"}, "interface": "Ba(110) on Ti-ended Ti₂AlN(0001) (211 MAX structure)", "metal_structure": "bcc", "model": "A clean film on a clean face, at 0 K. It is strained to a common cell with at least six of its atoms to a layer, and never to a smaller one or a multiple of that, even where the two lattices match, so it usually meets the face at many different sites. The work of adhesion is the work to part them, or twice the metal's surface energy if that is less. The contact angle follows from it by the Young–Dupré equation.", "method": "r²SCAN+rVV10 with PAW at 450 eV, in the DFT code. The learned potential PET-MAD searched for the face's reconstruction and the film's placing, and DFT relaxed the lowest that it found, with the ceramic's lower half held and the film's outer layers rigid. There is no dipole correction. Each material's crystal and surface energy, and an insulator's band edges, were calculated once beforehand, and aren't among this design's timed runs.", "check_against_measurements": {"summary": "The work of adhesion was compared with published wetting, mostly read at second hand (Samsonov 1980, Xiao 1996, Nicholas 1998, Frage 2002, and others). Nearly all is of liquid drops, whose works were divided by 0.78, the median ratio of the liquids' measured tensions to the calculated surface energies. Only six pairs on these crystals were scored, too few for a verdict. Changes between Ag, Cu, Co and Ni on TiN were 0.89 J/m² off, against 1.68 for predicting none. The one change of substrate was 2.7 J/m² off, against a single doubtful angle for Co on ZrN, so the least change is supported only for a change of metal. On TiN and TiC, Ag, Cu, Co and Sn came out 0.5 to 1.2 J/m² too high. Pairs that reacted in the laboratory or were disputed were left out, though some are allowed here, such as Co on TiC. The angle was not scored, and the height is unchecked. Those six are all on the rock salt structure. Two that were found later, Cu on Mo₂C and Ag on Ti₂SnC, were missed by 0.1 and 0.2 J/m². The second was calculated to wet fully, so its value is just twice silver's surface energy. The other structures are unchecked, as are films of Sb, Bi and compounds.", "properties": {"work of adhesion": {"bar": "missed, with an error in a change of 1.30 J/m² where at most 0.45 was allowed, on 4 independent changes where 8 were needed", "least_change_taken_as_resolved": "1.5 J/m²"}}}, "warnings": ["This face's ending names its highest atoms, or an ionic crystal's highest cation, which needn't make up its whole outer plane."], "caution": "Some of these results are doubtful; see the notes after them.", "work_of_adhesion_J_per_m2": 0.8, "work_to_part_J_per_m2": 2.03, "work_to_part_before_sides_relax_J_per_m2": 2.07, "work_to_part_by_PET_MAD_J_per_m2": 1.91, "given_back_as_sides_relax_J_per_m2": {"film": 0.03, "ceramic": 0.01}, "contact_angle_degrees": 0, "metal_surface_energy_J_per_m2": 0.4, "ceramic_surface_energy_mean_of_both_faces_J_per_m2": 2.55, "first_layer_above_highest_ceramic_atom_angstrom": 3.05, "first_layer_to_nearest_ceramic_atom": {"Ba–Al": {"least_angstrom": 7.64, "mean_angstrom": 7.72, "film_atoms": 6, "film_atoms_near_the_least": 6, "near_means_within_angstrom": 0.35}, "Ba–Ti": {"least_angstrom": 3.15, "mean_angstrom": 3.3, "film_atoms": 6, "film_atoms_near_the_least": 6, "near_means_within_angstrom": 0.35}, "Ba–N": {"least_angstrom": 4.27, "mean_angstrom": 4.35, "film_atoms": 6, "film_atoms_near_the_least": 6, "near_means_within_angstrom": 0.35}}, "in_the_top_angstrom_of_a_cell_of_the_bare_face": "1 Ti", "area_angstrom2": 99.4, "film_principal_strains": [-0.0005, -0.066], "angle_as_laid_between_film_shortest_in_plane_bond_and_face_shortest_repeat_degrees": 12.2, "k_mesh": [3, 2, 1], "crystals": ["Ti₂AlN is indexed in P63/mmc, with a = 2.971 Å, c = 13.601 Å, as DFT relaxed it. It started from the Materials Project's entry mp-4978, which PET-MAD relaxed first."], "structure_relaxed_by_PET_MAD": {"cell_angstrom": [[-1.485, 7.719, 0.0], [-11.884, -5.146, 0.0], [0.0, 0.0, 36.366]], "elements": ["Al", "Al", "Al", "Al", "Al", "Al", "Al", "Al", "Al", "Al", "Al", "Al", "Al", "Ti", "Ti", "Ti", "Ti", "Ti", "Ti", "Ti", "Ti", "Ti", "Ti", "Ti", "Ti", "Ti", "N", "N", "N", "N", "N", "N", "N", "N", "N", "N", "N", "N", "N", "Ti", "Ti", "Ti", "Ti", "Ti", "Ti", "Ti", "Ti", "Ti", "Ti", "Ti", "Ti", "Ti", "Al", "Al", "Al", "Al", "Al", "Al", "Al", "Al", "Al", "Al", "Al", "Al", "Al", "Ti", "Ti", "Ti", "Ti", "Ti", "Ti", "Ti", "Ti", "Ti", "Ti", "Ti", "Ti", "Ti", "N", "N", "N", "N", "N", "N", "N", "N", "N", "N", "N", "N", "N", "Ti", "Ti", "Ti", "Ti", "Ti", "Ti", "Ti", "Ti", "Ti", "Ti", "Ti", "Ti", "Ti", "Ba", "Ba", "Ba", "Ba", "Ba", "Ba", "Ba", "Ba", "Ba", "Ba", "Ba", "Ba", "Ba", "Ba", "Ba", "Ba", "Ba", "Ba", "Ba", "Ba", "Ba", "Ba", "Ba", "Ba"], "positions_angstrom": [[-10.398, -0.858, 5.5], [-11.884, 1.715, 5.5], [-7.427, -0.858, 5.5], [-8.913, 1.715, 5.5], [-8.913, -3.431, 5.5], [-5.942, 1.715, 5.5], [-7.427, 4.288, 5.5], [-2.971, 1.715, 5.5], [-4.456, 4.288, 5.5], [-4.456, -0.858, 5.5], [-11.884, -3.431, 5.5], [-1.485, 4.288, 5.5], [-2.971, 6.861, 5.5], [-8.913, -1.715, 7.725], [-10.398, 0.858, 7.725], [-5.942, -1.715, 7.725], [-7.427, 0.858, 7.725], [-8.913, 3.43, 7.725], [-4.456, 0.858, 7.725], [-5.942, 3.43, 7.725], [-1.485, 0.858, 7.725], [-2.971, 3.43, 7.725], [-4.456, 6.003, 7.725], [-10.398, -4.288, 7.725], [-11.884, -1.715, 7.725], [-1.485, 6.003, 7.725], [-10.398, -2.573, 8.906], [-11.884, -0.0, 8.906], [-7.427, -2.573, 8.906], [-8.913, -0.0, 8.906], [-10.398, 2.573, 8.906], [-5.942, -0.0, 8.906], [-7.427, 2.573, 8.906], [-2.971, -0.0, 8.906], [-4.456, 2.573, 8.906], [-5.942, 5.146, 8.906], [-1.485, 7.718, 8.906], [-1.485, 2.573, 8.906], [-2.971, 5.146, 8.906], [-10.398, -0.858, 10.068], [-11.884, 1.715, 10.068], [-7.427, -0.858, 10.068], [-8.913, 1.715, 10.068], [-8.913, -3.43, 10.068], [-5.942, 1.715, 10.068], [-7.427, 4.288, 10.068], [-2.971, 1.715, 10.068], [-4.456, 4.288, 10.068], [-4.456, -0.858, 10.068], [-11.884, -3.43, 10.068], [-1.486, 4.288, 10.068], [-2.971, 6.861, 10.068], [-8.911, -1.718, 12.298], [-10.397, 0.862, 12.298], [-5.939, -1.715, 12.298], [-7.427, 0.862, 12.299], [-8.913, 3.433, 12.3], [-4.452, 0.858, 12.299], [-5.938, 3.434, 12.3], [-1.49, 0.857, 12.3], [-2.975, 3.43, 12.301], [-4.454, 6.001, 12.301], [-10.395, -4.288, 12.298], [-11.885, -1.715, 12.297], [-1.487, 6.008, 12.299], [-10.39, -0.858, 14.535], [-11.876, 1.715, 14.541], [-7.436, -0.868, 14.525], [-8.922, 1.721, 14.537], [-8.908, -3.436, 14.554], [-5.926, 1.717, 14.536], [-7.423, 4.287, 14.542], [-2.98, 1.708, 14.554], [-4.457, 4.282, 14.553], [-4.446, -0.864, 14.542], [-11.885, -3.444, 14.527], [-1.49, 4.288, 14.525], [-2.974, 6.858, 14.545], [-10.394, -2.58, 15.675], [-11.878, -0.002, 15.673], [-7.43, -2.573, 15.688], [-8.919, -0.003, 15.675], [-10.397, 2.572, 15.701], [-5.94, -0.006, 15.66], [-7.423, 2.578, 15.673], [-2.97, -0.01, 15.704], [-4.454, 2.568, 15.708], [-5.942, 5.139, 15.695], [-1.487, 7.714, 15.686], [-1.487, 2.573, 15.672], [-2.968, 5.146, 15.694], [-8.916, -1.718, 16.893], [-10.394, 0.857, 16.884], [-5.96, -1.708, 16.829], [-7.427, 0.857, 16.787], [-8.9, 3.429, 16.878], [-4.464, 0.832, 16.898], [-5.942, 3.416, 16.883], [-1.493, 0.868, 16.86], [-2.957, 3.438, 16.865], [-4.459, 5.992, 16.872], [-10.415, -4.298, 16.864], [-11.875, -1.732, 16.802], [-1.473, 5.994, 16.838], [-6.639, 5.38, 20.044], [-5.312, 10.151, 20.102], [-10.559, 3.618, 20.093], [-9.194, 8.422, 20.019], [-14.556, 1.89, 20.004], [-13.233, 6.652, 20.022], [-5.95, 7.705, 23.747], [-3.198, 4.712, 23.767], [-9.927, 6.01, 23.728], [-7.18, 3.012, 23.726], [-13.87, 4.269, 23.715], [-11.131, 1.303, 23.771], [-6.565, 5.367, 27.324], [-5.327, 10.084, 27.324], [-10.526, 3.652, 27.324], [-9.288, 8.369, 27.324], [-14.487, 1.936, 27.324], [-13.25, 6.653, 27.324], [-5.946, 7.725, 30.866], [-3.223, 4.724, 30.866], [-9.907, 6.01, 30.866], [-7.184, 3.008, 30.866], [-13.868, 4.295, 30.866], [-11.145, 1.293, 30.866]]}, "structure_relaxed_by_DFT": {"cell_angstrom": [[-1.485, 7.719, 0.0], [-11.884, -5.146, 0.0], [0.0, 0.0, 36.366]], "elements": ["Al", "Al", "Al", "Al", "Al", "Al", "Al", "Al", "Al", "Al", "Al", "Al", "Al", "Ti", "Ti", "Ti", "Ti", "Ti", "Ti", "Ti", "Ti", "Ti", "Ti", "Ti", "Ti", "Ti", "N", "N", "N", "N", "N", "N", "N", "N", "N", "N", "N", "N", "N", "Ti", "Ti", "Ti", "Ti", "Ti", "Ti", "Ti", "Ti", "Ti", "Ti", "Ti", "Ti", "Ti", "Al", "Al", "Al", "Al", "Al", "Al", "Al", "Al", "Al", "Al", "Al", "Al", "Al", "Ti", "Ti", "Ti", "Ti", "Ti", "Ti", "Ti", "Ti", "Ti", "Ti", "Ti", "Ti", "Ti", "N", "N", "N", "N", "N", "N", "N", "N", "N", "N", "N", "N", "N", "Ti", "Ti", "Ti", "Ti", "Ti", "Ti", "Ti", "Ti", "Ti", "Ti", "Ti", "Ti", "Ti", "Ba", "Ba", "Ba", "Ba", "Ba", "Ba", "Ba", "Ba", "Ba", "Ba", "Ba", "Ba", "Ba", "Ba", "Ba", "Ba", "Ba", "Ba", "Ba", "Ba", "Ba", "Ba", "Ba", "Ba"], "positions_angstrom": [[-10.398, -0.858, 5.5], [-11.884, 1.715, 5.5], [-7.427, -0.858, 5.5], [-8.913, 1.715, 5.5], [-8.913, -3.431, 5.5], [-5.942, 1.715, 5.5], [-7.427, 4.288, 5.5], [-2.971, 1.715, 5.5], [-4.456, 4.288, 5.5], [-4.456, -0.858, 5.5], [-11.884, -3.431, 5.5], [-1.485, 4.288, 5.5], [-2.971, 6.861, 5.5], [-8.913, -1.715, 7.725], [-10.398, 0.858, 7.725], [-5.942, -1.715, 7.725], [-7.427, 0.858, 7.725], [-8.913, 3.43, 7.725], [-4.456, 0.858, 7.725], [-5.942, 3.43, 7.725], [-1.485, 0.858, 7.725], [-2.971, 3.43, 7.725], [-4.456, 6.003, 7.725], [-10.398, -4.288, 7.725], [-11.884, -1.715, 7.725], [-1.485, 6.003, 7.725], [-10.398, -2.573, 8.906], [-11.884, -0.0, 8.906], [-7.427, -2.573, 8.906], [-8.913, -0.0, 8.906], [-10.398, 2.573, 8.906], [-5.942, -0.0, 8.906], [-7.427, 2.573, 8.906], [-2.971, -0.0, 8.906], [-4.456, 2.573, 8.906], [-5.942, 5.146, 8.906], [-1.485, 7.718, 8.906], [-1.485, 2.573, 8.906], [-2.971, 5.146, 8.906], [-10.398, -0.858, 10.068], [-11.884, 1.715, 10.068], [-7.427, -0.858, 10.068], [-8.913, 1.715, 10.068], [-8.913, -3.43, 10.068], [-5.942, 1.715, 10.068], [-7.427, 4.288, 10.068], [-2.971, 1.715, 10.068], [-4.456, 4.288, 10.068], [-4.456, -0.858, 10.068], [-11.884, -3.43, 10.068], [-1.486, 4.288, 10.068], [-2.971, 6.861, 10.068], [-8.913, -1.716, 12.294], [-10.397, 0.858, 12.294], [-5.942, -1.714, 12.293], [-7.428, 0.858, 12.294], [-8.913, 3.428, 12.293], [-4.456, 0.858, 12.293], [-5.94, 3.432, 12.293], [-1.487, 0.858, 12.294], [-2.972, 3.431, 12.294], [-4.457, 6.003, 12.293], [-10.399, -4.289, 12.293], [-11.884, -1.715, 12.294], [-1.486, 6.005, 12.294], [-10.397, -0.858, 14.544], [-11.883, 1.711, 14.543], [-7.436, -0.858, 14.537], [-8.919, 1.715, 14.543], [-8.916, -3.431, 14.536], [-5.939, 1.716, 14.54], [-7.429, 4.287, 14.535], [-2.974, 1.715, 14.541], [-4.458, 4.288, 14.547], [-4.455, -0.859, 14.538], [-11.889, -3.435, 14.538], [-1.491, 4.288, 14.538], [-2.977, 6.859, 14.535], [-10.395, -2.577, 15.7], [-11.882, -0.002, 15.697], [-7.435, -2.573, 15.704], [-8.92, -0.006, 15.709], [-10.396, 2.571, 15.702], [-5.937, -0.002, 15.698], [-7.427, 2.58, 15.703], [-2.972, -0.002, 15.708], [-4.457, 2.571, 15.7], [-5.942, 5.145, 15.693], [-1.489, 7.716, 15.695], [-1.49, 2.57, 15.707], [-2.973, 5.148, 15.71], [-8.918, -1.723, 16.872], [-10.396, 0.855, 16.872], [-5.95, -1.717, 16.823], [-7.421, 0.862, 16.811], [-8.906, 3.436, 16.844], [-4.454, 0.85, 16.854], [-5.939, 3.435, 16.853], [-1.493, 0.853, 16.847], [-2.97, 3.434, 16.849], [-4.452, 6.002, 16.862], [-10.394, -4.294, 16.837], [-11.877, -1.722, 16.82], [-1.477, 6.007, 16.837], [-6.518, 5.466, 19.914], [-5.394, 10.08, 19.927], [-10.456, 3.694, 19.895], [-9.325, 8.351, 19.922], [-14.403, 1.999, 19.942], [-13.314, 6.585, 19.948], [-5.938, 7.711, 23.717], [-3.207, 4.719, 23.711], [-9.914, 6.005, 23.701], [-7.164, 3.006, 23.679], [-13.868, 4.296, 23.724], [-11.13, 1.319, 23.688], [-6.559, 5.365, 27.284], [-5.321, 10.082, 27.284], [-10.52, 3.649, 27.284], [-9.283, 8.366, 27.284], [-14.482, 1.934, 27.284], [-13.244, 6.651, 27.284], [-5.94, 7.723, 30.825], [-3.217, 4.721, 30.825], [-9.902, 6.008, 30.825], [-7.178, 3.006, 30.825], [-13.863, 4.292, 30.825], [-11.14, 1.291, 30.825]]}, "work_of_adhesion_is_capped": "The calculated work to part is larger than the metal's own work of cohesion, so the work of adhesion is the latter. The work to part is the interface's, and a margin of under about 0.1 J/m² doesn't settle which would break first.", "notes_on_the_results": {"known_limit": "The work to part is the strained film's, while the metal's surface energy is the unstrained one. The contact angle, the cap on the work of adhesion and any interface energy therefore mix the two, and may be biased where the strain changes the film's area by over 5%, as it does in this cell. The size of that bias wasn't calculated. "}, "run_times": ["search of a film's placings with PET-MAD (128 atoms): 101 s on 16 vCPUs (AMD EPYC).", "r²SCAN+rVV10 relaxation of a slab, 5 runs (24 to 128 atoms): 30 to 679 s each on 16 vCPUs (AMD EPYC, Intel Xeon)."]}